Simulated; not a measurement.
{"formula": "La2PtAuGe4", "space_group": "Amm2", "property": "optical response and colour of a metal", "method": {"name": "r²SCAN", "program": "dft", "known_error": "In our tests on 21 metals, its reflectance near 633 nm missed the measured one by 4 percentage points in the median, but by 19 to 28 in copper, TiN and AuAl₂, and in an earlier test by 38 in VN."}, "notes": ["The spectrum is that of independent particles, without local fields or spin–orbit coupling. The free electrons' damping isn't calculated, but taken as 0.1 eV. The transitions between bands are smeared by 0.1 eV, and their lifetimes, which would smooth peaks and dips, are left out.", "A reflectance is a flat surface's at normal incidence, and the colour is that of its mirror reflection in daylight. They and ε are means over polarisations. The film is free-standing and has that mean ε, and the sunlight is AM1.5G. The sphere is far smaller than the wavelength, and a value for a range is a mean over photon energy.", "r²SCAN misplaces the f levels of La, so the transitions from or to them are unreliable.", "The lowest plasmon is taken as the first energy at which ε₁ rises through zero with an ε₂ under 2, or under 5 if that zero is sharp. The strongest peak of energy loss can lie far higher. Over 8 eV ε₁ often grazes zero, so the plasmon can be many eV wide, and another zero could have counted. Its energy hasn't been tested against measurement."], "structure": {"cell": {"a": 4.464, "b": 4.458, "c": 17.469}, "sites": [["La", "2a", 0, 0, 0], ["La", "2b", 0.5, 0, 0.2138], ["Pt", "2a", 0, 0, 0.7888], ["Au", "2b", 0.5, 0, 0.4353], ["Ge", "2a", 0, 0, 0.3555], ["Ge", "2a", 0, 0, 0.647], ["Ge", "2b", 0.5, 0, 0.5784], ["Ge", "2b", 0.5, 0, 0.8558]], "relaxed_in": "r²SCAN", "starting_structure": "a calculated one from the Open Quantum Materials Database"}, "values": {"unscreened_plasma_energy_of_free_electrons_eV": 3.39, "least_unscreened_plasma_energy_over_polarisations_eV": 2.49, "polarisation_of_plasmon_and_onset": "along b", "lowest_plasmon_eV": 13.22, "interband_onset_eV": null, "reflectance_percent": {"450 nm": 48, "550 nm": 51, "633 nm": 52, "650 nm": 52}, "permittivity_at_633_nm": {"ε1": 1.1, "ε2": 17}, "interband_ε2": {"0.5 eV": 79, "0.75 eV": 56, "1 eV": 39, "1.25 eV": 26, "1.5 eV": 20, "2 eV": 17, "3 eV": 14, "5 eV": 8.2}, "colour_CIELAB": {"L*": 77, "a*": -1, "b*": 2, "C*": 2}, "sunlight_absorbed_by_an_opaque_piece_percent": 42, "daylight_through_a_10_nm_film_percent": 26, "width_of_hyperbolic_range_eV": 0.0, "absorption_of_a_small_sphere_in_water_um2_per_um3": {"400 to 700 nm": 16, "700 to 1350 nm": 5.6}, "mean_interband_ε2_from_800_to_2500_nm": 41}, "ground_state": {"method": "r²SCAN", "program": "dft", "energy_above_hull_meV_per_atom": 11, "magnetic_order": "none"}, "notes_on_the_results": {"notes": ["The free electrons' plasma energy is 3.39 eV (3.4 along a, 4.1 along b and 2.5 along c). The plasmon is given for light polarised along b, where the crystal conducts best. That polarisation's ε₁ first rises through zero at 1.75 eV, but with an ε₂ of 13 that is too damped to count as a plasmon. The lowest zero that is sharp, or has little loss, is the plasmon at 13.22 eV.", "For light polarised along b, the ε₂ of the transitions between bands is already over 1 at 0.3 eV, the lowest energy that is looked at, so no onset is given. A clear window, in which it stays under 1 just above the plasmon, is looked for only where the plasmon lies under 5 eV.", "At 633 nm, by axis, ε is −6.6 + 16i along a, 2.5 + 14i along b and 7.4 + 21i along c. Depending on the polarisation, it reflects 60% along a, 45% along b and 50% along c, a contrast of 15 points.", "The absorption of a small sphere of it in water has no strong, clear peak between 0.5 and 5 eV, but rises to 60 μm² per μm³ by 5 eV. The sphere's plasmon needs ε₁ near −3.5 and a small ε₂.", "From 0.86 eV to 3.34 eV, ε₁ is negative for one polarisation and positive for another, and that is the widest of several such stretches. But to count as hyperbolic it has to be larger in size than ε₂ in both, and no such range is 0.05 eV wide. Within that stretch it comes nearest at 1.12 eV, where ε is −32 + 51i along a, −15 + 27i along b and 11 + 22i along c."]}, "run_times": {"this_property": ["r²SCAN single point with independent-particle optics (8 atoms, 384 k-points, 192-point k-mesh for the optics, 138 bands, k·p interpolation between the k-points): 2.0 min on 4 vCPUs (AMD EPYC)."]}}